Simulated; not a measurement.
{"formula": "YbBiCl6", "space_group": "C2", "property": "band gap and magnetic moments under pressure", "method": {"name": "r²SCAN+rVV10, from cells of slightly less and more volume with the shape and atoms relaxed, at 0 K", "program": "dft", "known_error": "In our tests of r²SCAN on nine mostly stiff crystals without moments, the gap's dE/d ln V was on average 1.0 eV from the measured one and its dE/dP 7 meV per GPa, though a soft crystal's error per GPa can be many times that, and those tests say nothing of a magnet's slopes."}, "notes": ["The slopes leave out spin–orbit coupling, which can change them.", "The remaining notes are on the crystal's structure and ground state.", "r²SCAN binds trivalent Yb too weakly, by about 0.6 eV for each Yb atom beyond its usual error, and divalent YbCl₂ by 0.4, in our tests against measurement. It also puts Yb's filled 4f levels too high, which narrows the gap of a compound of divalent Yb or closes it.", "Beside the open 4f shell of trivalent Ce, Eu or Yb, the gap in r²SCAN+rVV10 usually opens at the 4f levels, and was 4 to 8 times too narrow in our tests on five oxides.", "r²SCAN+rVV10 can choose the wrong magnetic order, or give one to a crystal that really has none."], "values": {"gap_slope_with_pressure_meV_per_GPa": null, "gap_slope_with_log_volume_eV": null, "least_direct_gap_slope_with_log_volume_eV": null, "log_moment_slope_with_log_volume": null, "hydrostatic_bulk_modulus_GPa": null}, "structure": {"cell": {"a": 6.807, "b": 11.877, "c": 6.325, "beta": 111.14}, "sites": [["Yb", "2a", 0, 0, 0], ["Bi", "2a", 0, 0.6685, 0], ["Cl", "4c", 0.226, 0.8402, 0.2565], ["Cl", "4c", 0.2336, 0.007, 0.7524], ["Cl", "4c", 0.2529, 0.656, 0.7522]], "relaxed_in": "r²SCAN+rVV10", "starting_structure": "a guess, made by putting other elements into another crystal's structure, and relaxing or resizing it with learned potentials"}, "ground_state": {"method": "r²SCAN+rVV10", "program": "dft", "energy_above_hull_meV_per_atom": 14, "band_gap_eV": 0.33, "band_gap_with_spin_orbit_eV": 0.32, "magnetic_order": "antiferromagnetic"}, "notes_on_the_results": {"notes": ["Under pressure the cell has a strain that costs next to nothing, so no slope is given."]}, "run_times": {"this_property": ["r²SCAN+rVV10 relaxation in a fixed cell, with its SCF unconverged, 3 runs (16 atoms, 90 k-points, spin-polarised): 3.8 to 8.6 min each on 16 vCPUs, summing to 16 min.", "r²SCAN+rVV10 relaxation in a fixed cell, 3 runs (16 atoms, 90 k-points, spin-polarised): from 9.1 min (5 steps) to 11 min (6 steps) on 32 vCPUs (Intel Xeon), summing to 32 min.", "r²SCAN+rVV10 relaxation in a fixed cell, 4 runs (16 atoms, 90 k-points, spin-polarised): from 11 min (4 steps) to 15 min (6 steps) on 16 vCPUs (Intel Xeon), summing to 51 min.", "Together these used 35 vCPU-hours."]}}